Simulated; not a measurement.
{"property": "binding energies and charge levels of a defect pair", "host": "monoclinic ZrO₂", "formula": "ZrO2", "space_group": "P2_1/c", "defect": "Al on a site of Zr next to Cl on a site of O", "symbol": "Al_Zr–Cl_O", "method": "The defects' values and the gaps are calculated by DFT, and not measured. The main ones are the hybrid HSE06's, with PBE0's and r²SCAN's beside them where those were obtained. The program is the DFT code, a plane-wave PAW code, at 420 eV, with one mean-value k-point in each supercell. In every functional the cell is held at r²SCAN's lattice, and the host's sites and the distances between them are r²SCAN's. At each charge r²SCAN relaxed many starts in the small cell (sites, bonds made or broken, spins and random moves), and the best of those in the main cell. HSE06 then relaxed the best few at the charges that might be stable, with further starts where a carrier might settle on one atom. PBE0, whose gap is wider, relaxed HSE06's lowest states again. Charged cells have Kumagai and Oba's correction (Phys. Rev. B 89, 195205), by our own code, with the static permittivity. Band edges are the perfect crystal's in the same functional, a hybrid's from a coarse mesh plus r²SCAN's change to a fine one, and they aren't shifted to the measured gap. As a check of the size, r²SCAN's lowest structures were relaxed again in the large cell. There is no spin–orbit coupling, dispersion term or vibrational energy. Each run's spin is collinear and fixed. Open shells with no net spin were tried only on dangling bonds in a covalent crystal, or where some moments had turned over by themselves. Holes on separate anions were mostly tried only with parallel spins, so their net spin is undecided.", "known_error": "Against 60 measured levels of pairs, most of them in Si and none a deep one in an oxide, this method's HSE06 missed by 0.09 eV on average and by at most 0.42, so close levels or spins may be in the wrong order, and 14 of the 60 came out metastable or at or beyond a band's edge. Against 18 measured binding energies HSE06 missed by 0.21 eV on average and by at most 0.74, nearly always binding too strongly. Other functionals' values weren't checked against measurements. Levels in wide-gap oxides and nitrides are probably less sure, since they move with the share of exact exchange. The large cell moved about 95% of r²SCAN's levels and bindings by 0.09 eV or less, though it tends to move a layered host's further. Searching 61 defects again, with three times the random moves, found a lower state in HSE06 for 5 of them, by 0.2 to 0.5 eV, and at 7 of 183 stable charges.", "definitions": "The two parts are nearest neighbours of their kinds of site, and an interstitial lies beside its partner or on an atom beside it. A binding energy is the separate parts' energy less the pair's, so it's positive where they attract. At a fixed charge the parts share it in the cheapest way that their counted states allow, which may leave a hole (h⁺) or an electron (e⁻) to the crystal. At a given Fermi level each has its own stable charge, and electrons come and go at that level. A neutral defect is the lowest of its neutral state and its charged ones with their carriers given to the crystal, at the band's edge or self-trapped. Each charge has the lowest sites, shape and spin that were found for it, so a level may join states on unlike sites. Levels are thermodynamic. Stable charges, structures and unlabelled values are HSE06's. A level at or just beyond an edge is of a localised state, and may lie inside the real gap, above all where HSE06's is too narrow. Another functional's values are for the same charges, from its own valence band, and may lie outside its own gap. They're left out where no such state was obtained in it, or its lowest isn't counted. A state isn't counted if a carrier has over 30% of its weight spread on the far half of the atoms, so shallow, hydrogen-like levels are missing, and such a donor or acceptor shows as charged across the gap. Nor is one in which the host breaks down at an extreme charge, by joining its anions with more holes than the parts bring or by further atoms leaving their sites, though most that have a milder charge's shape do count, as do most pairs with v_O at +2. Such states weren't searched in full. A state's energy is its cell's less the perfect cell's, with its electrons exchanged at the valence band's top and no reservoir for its atoms. Its nearest atoms are in Å from its middle. An atom's moment is the spin in its share of the cell, which can be a neighbour's dangling bond's. A small v is a vacancy.", "notes_with_values_in_HSE06_unless_they_name_another_method": ["Some of these results are doubtful; see the notes after them."], "band_gap_eV": {"HSE06": 5.21, "PBE0": 5.97, "r2SCAN": 4.16}, "binding_energies": {"at_fixed_charge": [{"reaction": "Al_Zr(+1) + Cl_O(+3) → Al_Zr–Cl_O(+4)", "doubt": "Undecided, since in HSE06 it would move by -0.6 eV with the rearranged states that aren't counted.", "binding_eV": {"HSE06": 2.04, "PBE0": 2.05}}, {"reaction": "Al_Zr(-1) + Cl_O(+1) → Al_Zr–Cl_O(0)", "binding_eV": {"HSE06": 1.77, "PBE0": 1.76, "r2SCAN": 1.65, "r2SCAN_in_the_large_cell": 1.65}}, {"reaction": "Al_Zr(-1) + Cl_O(0) → Al_Zr–Cl_O(-1)", "binding_eV": {"HSE06": 1.55, "PBE0": 1.54}}], "by_fermi_level_in_HSE06": [{"fermi_level": "the host's own trapped hole's", "reaction": "Al_Zr(+1) + Cl_O(+3) → Al_Zr–Cl_O(+4)", "doubt": "Undecided, since in HSE06 it would move by -1.4 eV with the rearranged states that aren't counted.", "binding_eV": {"HSE06": 2.04}}, {"fermi_level": "mid-gap", "reaction": "Al_Zr(-1) + Cl_O(+1) → Al_Zr–Cl_O(0)", "binding_eV": {"HSE06": 1.77}}, {"fermi_level": "the conduction band's bottom", "reaction": "Al_Zr(-1) + Cl_O(-1) → Al_Zr–Cl_O(-1) + e⁻", "binding_eV": {"HSE06": 1.44}}], "between_neutral_defects_in_HSE06": {"binding_eV": {"HSE06": 5.71}, "with_their_carriers_in_the_crystal": []}}, "stable_charges_in_HSE06": [4, 0, -1], "charge_transition_levels": [{"transition": "(+4/0)", "above_valence_band_eV": {"HSE06": 0.71, "PBE0": 1.09}, "below_conduction_band_in_HSE06_eV": 4.5}, {"transition": "(0/-1)", "above_valence_band_eV": {"HSE06": 5.08, "PBE0": 5.48}, "below_conduction_band_in_HSE06_eV": 0.13}], "levels_of_metastable_charges_between": [{"transition": "(+4/+3)", "above_valence_band_eV": {"HSE06": 1.27}, "below_conduction_band_in_HSE06_eV": 3.94}, {"transition": "(+3/+2)", "above_valence_band_eV": {"HSE06": 0.28, "r2SCAN": -0.43}, "below_conduction_band_in_HSE06_eV": 4.92}, {"transition": "(+2/+1)", "above_valence_band_eV": {"HSE06": 0.73, "r2SCAN": -0.19}, "below_conduction_band_in_HSE06_eV": 4.48}, {"transition": "(+1/0)", "above_valence_band_eV": {"HSE06": 0.55, "r2SCAN": 0.0}, "below_conduction_band_in_HSE06_eV": 4.65}], "parts_alone": {"Al_Zr": {"stable_charges_in_HSE06": [1, 0, -1], "charge_transition_levels": [{"transition": "(+1/0)", "above_valence_band_eV": {"HSE06": 0.54, "PBE0": 0.92, "r2SCAN": 0.0, "r2SCAN_in_the_large_cell": -0.01}, "below_conduction_band_in_HSE06_eV": 4.67}, {"transition": "(0/-1)", "above_valence_band_eV": {"HSE06": 0.91, "PBE0": 1.3, "r2SCAN": 0.26, "r2SCAN_in_the_large_cell": 0.25}, "below_conduction_band_in_HSE06_eV": 4.3}]}, "Cl_O": {"stable_charges_in_HSE06": [3, 1, 0, -1], "charge_transition_levels": [{"transition": "(+3/+1)", "above_valence_band_eV": {"HSE06": 0.55, "PBE0": 0.93, "r2SCAN": -0.18, "r2SCAN_in_the_large_cell": -0.17}, "below_conduction_band_in_HSE06_eV": 4.65}, {"transition": "(+1/0)", "above_valence_band_eV": {"HSE06": 4.86, "PBE0": 5.26, "r2SCAN": 4.05, "r2SCAN_in_the_large_cell": 4.04}, "below_conduction_band_in_HSE06_eV": 0.35}, {"transition": "(0/-1)", "above_valence_band_eV": {"HSE06": 5.1, "PBE0": 5.52, "r2SCAN": 4.22, "r2SCAN_in_the_large_cell": 4.22}, "below_conduction_band_in_HSE06_eV": 0.11}], "levels_of_metastable_charges_between": [{"transition": "(+3/+2)", "above_valence_band_eV": {"HSE06": 0.73, "PBE0": 1.1, "r2SCAN": -0.15, "r2SCAN_in_the_large_cell": -0.14}, "below_conduction_band_in_HSE06_eV": 4.48}, {"transition": "(+2/+1)", "above_valence_band_eV": {"HSE06": 0.37, "PBE0": 0.75, "r2SCAN": -0.22, "r2SCAN_in_the_large_cell": -0.21}, "below_conduction_band_in_HSE06_eV": 4.83}]}}, "states": [{"method": "HSE06", "charge": 4, "stable_for_fermi_levels_eV": [0.0, 0.71], "net_spin_μB": 0, "structure": "One Al lies between the sites, with 5 O at 1.80 to 1.99 Å and 2 Zr at 2.77 to 2.84 Å. One Cl lies between the sites, with 2 O at 1.56 to 1.57 Å and 3 Zr at 3.06 to 3.13 Å. A 7-fold site of Zr is empty, 1.25 Å from the Al and 1.64 Å from the Cl. A 3-fold site of O is empty, 2.96 Å from the Al and 2.83 Å from the Cl. The two empty sites are 2.16 Å apart. Those two atoms are 2.77 Å apart. Of the host's other atoms, these have drawn apart: Zr–O from 2.05 to 3.20 Å.", "energy_eV": {"HSE06": 3135.329}, "of_which_Kumagai_Oba_correction_eV": 0.946, "nearest_atoms": ["Al 1.47 0.37 0.35", "Cl -1.20 0.03 1.03", "O -0.89 0.65 -0.37", "O -0.95 -1.51 0.83", "O 1.65 -0.96 -0.85", "O 1.07 1.63 1.61", "O 1.47 -0.86 1.79", "O 1.47 1.73 -0.99", "O 3.36 0.94 0.17", "Zr -2.40 0.59 -2.05", "Zr 0.82 -2.18 -2.44", "O -0.17 -1.18 -4.01", "O -1.87 2.01 2.47", "O -1.38 -0.57 3.51", "O -1.01 1.92 -2.64", "O -1.03 -3.03 -2.56", "Zr 2.54 2.90 0.71", "Zr 2.95 0.57 -2.06", "O -3.27 -1.00 -0.70", "O -3.80 -0.97 1.92", "O -2.94 -0.89 -3.35"], "next_state_found": {"method": "HSE06", "higher_by_eV": {"HSE06": 0.09}, "net_spin_μB": 0, "structure": "One Cl lies between the sites, with 2 O at 1.57 to 1.59 Å, 1 Al at 2.54 Å and 3 Zr at 2.98 to 3.11 Å. One Al lies 0.90 Å from a 7-fold site of Zr, with 5 O at 1.80 to 2.00 Å and 1 Cl at 2.54 Å. A 3-fold site of O is empty, 2.93 Å from the Cl and 2.68 Å from the Al. Those two atoms are 2.54 Å apart. Of the host's other atoms, these have drawn apart: Zr–O from 2.05 to 3.28 Å."}}, {"method": "HSE06", "charge": 3, "stable_for_fermi_levels_eV": null, "net_spin_μB": 1, "structure": "One Cl lies between the sites, with 1 O at 1.63 Å, 1 Al at 2.42 Å and 3 Zr at 2.98 to 3.16 Å. One Al lies between the sites, with 4 O at 1.75 to 1.84 Å and 1 Cl at 2.42 Å. A 7-fold site of Zr is empty, 1.09 Å from the Cl and 1.76 Å from the Al. A 3-fold site of O is empty, 1.43 Å from the Cl and 2.29 Å from the Al. The two empty sites are 2.05 Å apart. Those two atoms are 2.42 Å apart. Of the host's other atoms, these have drawn apart: O–Zr from 2.16 to 3.05 Å. Its largest moments, in μB, are 0.70 on O and 0.19 on Cl.", "energy_eV": {"HSE06": 3136.598}, "of_which_Kumagai_Oba_correction_eV": 0.49}, {"method": "HSE06", "charge": 2, "stable_for_fermi_levels_eV": null, "net_spin_μB": 0, "structure": "One Cl lies between the sites, with 1 O at 1.63 Å, 1 Al at 2.41 Å and 3 Zr at 2.88 to 3.16 Å. One Al lies 0.61 Å from a 7-fold site of Zr, with 5 O at 1.82 to 2.14 Å and 1 Cl at 2.41 Å. A 3-fold site of O is empty, 1.53 Å from the Cl and 2.50 Å from the Al. Those two atoms are 2.41 Å apart.", "energy_eV": {"HSE06": 3136.882}, "of_which_Kumagai_Oba_correction_eV": 0.194}, {"method": "HSE06", "charge": 1, "stable_for_fermi_levels_eV": null, "net_spin_μB": 1, "structure": "One Al lies 0.65 Å from a 7-fold site of Zr, with 5 O at 1.81 to 2.04 Å and 1 Cl at 2.31 Å. One Cl lies 0.31 Å from a 3-fold site of O, with 1 Al at 2.31 Å, 2 Zr at 2.52 to 2.55 Å and 9 O at 2.63 to 3.05 Å. Those two atoms are 2.31 Å apart. Its largest moments, in μB, are 0.79 on O.", "energy_eV": {"HSE06": 3137.608}, "of_which_Kumagai_Oba_correction_eV": 0.002}, {"method": "HSE06", "charge": 0, "stable_for_fermi_levels_eV": [0.71, 5.08], "net_spin_μB": 0, "structure": "One Al lies 0.65 Å from a 7-fold site of Zr, with 5 O at 1.81 to 2.03 Å and 1 Cl at 2.31 Å. One Cl lies 0.31 Å from a 3-fold site of O, with 1 Al at 2.31 Å, 2 Zr at 2.50 to 2.53 Å and 9 O at 2.71 to 3.14 Å. Those two atoms are 2.31 Å apart.", "energy_eV": {"HSE06": 3138.162}, "of_which_Kumagai_Oba_correction_eV": 0, "nearest_atoms": ["Al 0.58 0.86 -0.51", "Cl -0.58 -0.86 0.51", "O 1.63 2.06 -1.38", "O -1.09 1.69 -0.51", "O -0.17 -0.04 -2.07", "O 1.22 1.73 1.15", "O 1.99 -0.52 -0.94", "Zr -2.62 -2.31 0.35", "Zr 0.12 -1.82 2.74", "O 1.76 -0.87 1.88", "O -1.66 -2.87 2.20", "O -1.15 -0.33 3.36", "O -3.11 -0.75 -1.03"]}, {"method": "HSE06", "charge": -1, "stable_for_fermi_levels_eV": [5.08, 5.21], "net_spin_μB": 1, "structure": "One Al lies 0.62 Å from a 7-fold site of Zr, with 5 O at 1.82 to 2.04 Å and 1 Cl at 2.33 Å. One Cl lies 0.30 Å from a 3-fold site of O, with 1 Al at 2.33 Å, 2 Zr at 2.53 Å and 9 O at 2.72 to 3.08 Å. Those two atoms are 2.33 Å apart. Its largest moments, in μB, are 0.35 on Zr.", "energy_eV": {"HSE06": 3143.237}, "of_which_Kumagai_Oba_correction_eV": 0.13, "nearest_atoms": ["Al 0.56 0.91 -0.46", "Cl -0.56 -0.91 0.46", "O 1.61 2.12 -1.33", "O -1.11 1.72 -0.45", "O -0.16 0.04 -2.06", "O 1.21 1.78 1.18", "O 1.99 -0.46 -0.91", "Zr -2.66 -2.31 0.42", "Zr 0.11 -1.76 2.76", "O 1.74 -0.81 1.91", "O -1.69 -2.82 2.25", "O -1.25 -3.68 -0.37", "O -3.14 -0.68 -1.02"], "next_state_found": {"method": "HSE06", "higher_by_eV": {"HSE06": 0.24}, "net_spin_μB": 1, "structure": "One Al lies 0.64 Å from a 7-fold site of Zr, with 5 O at 1.82 to 2.03 Å and 1 Cl at 2.31 Å. One Cl lies 0.30 Å from a 3-fold site of O, with 1 Al at 2.31 Å, 2 Zr at 2.50 to 2.54 Å and 9 O at 2.71 to 3.14 Å. Those two atoms are 2.31 Å apart. Its largest moments, in μB, are 0.22 on Zr."}}], "search": {"charges_tried": [-2, -1, 0, 1, 2, 3, 4, 5, 6, 7, 8], "r2SCAN_relaxations_in_the_small_cell": 695, "r2SCAN_relaxations_in_the_main_cell": 71, "HSE06_relaxations": 40}, "host_crystal": {"lattice": "relaxed in r²SCAN", "primitive_cell_Å": ["5.1540 0.0000 -0.0098", "0.0000 5.2256 0.0000", "-0.8618 0.0000 5.2606"], "atoms_Å": ["Zr 0.9036 0.2201 1.5249", "Zr 3.3885 5.0055 3.7259", "Zr 3.8195 2.8328 1.0956", "Zr 0.4727 2.3927 4.1552", "O -0.1904 3.8812 2.7459", "O 4.4826 1.3444 2.5049", "O 4.0516 1.2684 5.1352", "O 0.2405 3.9572 0.1156", "O 1.6574 0.8734 3.4432", "O 2.6348 4.3522 1.8076", "O 2.2039 3.4861 4.4379", "O 2.0883 1.7394 0.8129"], "static_permittivity_in_r2SCAN_xx_yy_zz": [22.5, 21.0, 16.8], "supercells": {"small": {"atoms": 72, "nearest_image_Å": 9.6}, "main": {"atoms": 144, "nearest_image_Å": 12.5, "matrix": [[-1, -2, -1], [1, -2, 1], [-2, 1, 1]], "k_point": [0.23, -0.23, 0.208]}, "large": {"atoms": 288, "nearest_image_Å": 16}}}, "notes_on_the_results": {"notes_with_values_in_HSE06_unless_they_name_another_method": ["Al_Zr–Cl_O(+2) has a state in which atoms of the host have joined or left their sites, which isn't counted, whether the host or a guest holds the further holes. It would lie under the less positive charges for a Fermi level below 0.96 eV.", "Al_Zr–Cl_O(+4) has a state in which atoms of the host have joined or left their sites, which isn't counted, whether the host or a guest holds the further holes. It would lie under the less positive charges for a Fermi level below 0.90 eV. The state that is given lies 0.77 eV above it.", "Al_Zr(+1) has a state in which atoms of the host have joined or left their sites to take the further holes, which isn't counted. It would lie under the less positive charges for a Fermi level below 1.12 eV. The state that is given lies 0.79 eV above it.", "Al_Zr(+2) has a state in which atoms of the host have joined or left their sites to take the further holes, which isn't counted. It would lie under the less positive charges for a Fermi level below 1.07 eV.", "Cl_O(+3) has a state in which atoms of the host have joined or left their sites, which isn't counted, whether the host or a guest holds the further holes. It would lie under the less positive charges for a Fermi level below 0.82 eV. The state that is given lies 0.54 eV above it.", "Cl_O(+5) has a state in which atoms of the host have joined or left their sites, which isn't counted, whether the host or a guest holds the further holes. It would lie under the less positive charges for a Fermi level below 0.39 eV.", "In HSE06 the host traps a hole by itself, 0.17 eV from the band's edge, so a further one that a defect holds no more than 0.05 eV deeper isn't counted."]}, "run_times": ["search of many r²SCAN relaxations, four at a time, in the small cell, 14 runs (72 atoms): 758 to 1,981 s each on 16 vCPUs (AMD EPYC).", "r²SCAN relaxation, in the main cell, 80 runs: 39 to 499 s each on 8 vCPUs (AMD EPYC, Intel Xeon).", "HSE06 band edges, in the primitive cell (12 atoms): 15 s on 32 vCPUs (AMD EPYC).", "r²SCAN band edges, in the primitive cell, 2 runs (12 atoms): 4 to 33 s each on 32 vCPUs (AMD EPYC).", "HSE06 relaxation, in the main cell, 41 runs: 6 to 26 s each on one H100.", "HSE06 relaxation, in the main cell, which ended unfinished: 32 s on one H100.", "r²SCAN relaxation, in the large cell, 5 runs: 4 to 10 s each on one H100.", "PBE0 relaxation, in the main cell, 6 runs: 6 to 16 s each on one H100.", "PBE0 band edges, in the primitive cell (12 atoms): 13 s on 32 vCPUs (AMD EPYC)."]}